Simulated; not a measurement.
{"formula": "Ir3Zn2Ga", "space_group": "Cmmm", "property": "electric field gradients and quadrupole couplings", "method": {"name": "r²SCAN", "program": "dft", "known_error": "These runs use's own PAW data, which differ from the ground state's."}, "notes": ["The gradients are for atoms at rest. Vzz is the tensor's principal value of largest size. A coupling is the size of eQVzz/h, for the isotope's tabulated quadrupole moment Q (Stone, IAEA, INDC(NDS)-0833, 2021). A site's number counts its element's sites in the structure's order.", "Spin–orbit coupling is left out, which can move the gradients at and beside Ir. In our tests it moved some heavy elements' by next to nothing, and Bi's in Bi₂Se₃ by over half."], "caution": "Some of these results are doubtful; see the notes after them.", "values": {"sites": {"Ir1": {"Vzz_1e21_V_per_m2": 2.83, "asymmetry": 0.08, "Vzz_axis": "along b", "isotope": "191Ir", "quadrupole_coupling_size_MHz": 55.8, "highest_NQR_line_MHz": 28.0}, "Ir2": {"Vzz_1e21_V_per_m2": -2.17, "asymmetry": 0.33, "Vzz_axis": "towards a neighbouring Zn", "isotope": "191Ir", "quadrupole_coupling_size_MHz": 42.8, "highest_NQR_line_MHz": 21.8}, "Zn1": {"Vzz_1e21_V_per_m2": -0.73, "asymmetry": 0.9, "isotope": "67Zn", "quadrupole_coupling_size_MHz": 2.16, "highest_NQR_line_MHz": 0.581}, "Zn2": {"Vzz_1e21_V_per_m2": -0.78, "asymmetry": 0.23, "isotope": "67Zn", "quadrupole_coupling_size_MHz": 2.31, "highest_NQR_line_MHz": 0.686}, "Zn3": {"Vzz_1e21_V_per_m2": 0.79, "asymmetry": 0.89, "isotope": "67Zn", "quadrupole_coupling_size_MHz": 2.33, "highest_NQR_line_MHz": 0.627}, "Ga": {"Vzz_1e21_V_per_m2": -0.42, "asymmetry": 0.17, "isotope": "69Ga", "quadrupole_coupling_size_MHz": 1.75, "highest_NQR_line_MHz": 0.88}}}, "structure": {"cell": {"a": 4.252, "b": 12.759, "c": 6.013}, "sites": [["Ir", "4k", 0, 0, 0.2502], ["Ir", "8n", 0, 0.3319, 0.2537], ["Zn", "2b", 0.5, 0, 0], ["Zn", "2c", 0.5, 0, 0.5], ["Zn", "4i", 0, 0.1668, 0], ["Ga", "4j", 0, 0.1638, 0.5]], "relaxed_in": "r²SCAN", "starting_structure": "a calculated one from the Alexandria database"}, "ground_state": {"method": "r²SCAN", "program": "dft", "energy_above_hull_meV_per_atom": 16, "magnetic_order": "none"}, "notes_on_the_results": {"notes": ["At Ir1, a coarser mesh of k-points changes the gradient by 11%.", "At Ir2, a coarser mesh of k-points changes the gradient by 13%.", "By Löwdin's projections in the DFT code, Ir1's d orbitals hold 8.36 electrons, and dxy + dx²−y² − (dxz + dyz)/2 − dz² is +0.06, with z along the axis of Vzz; Ir2's d orbitals hold 8.33 electrons, and dxy + dx²−y² − (dxz + dyz)/2 − dz² is −0.05, with z along the axis of Vzz. These counts move charge from anions to cations, so they compare only between sites with like neighbours, and to about 0.03 electron. A positive imbalance makes Vzz more positive, but uneven p orbitals, which aren't counted, often outweigh it.", "The gradient at Ir1 and Ir2 is less sure than the known error says.", "At Zn1, Zn2, Zn3 and Ga, a coarser mesh of k-points may change the gradient by up to a quarter, or by 0.04 × 10²¹ V/m² where it is small.", "Where the asymmetry is near 1, Vzz's sign and axis say little."]}, "run_times": {"this_property": ["r²SCAN single point with electric field gradients (12 atoms, 1,152 k-points): 58 s on 4 vCPUs (Intel Xeon).", "r²SCAN single point with electric field gradients on a coarser k-mesh as a check (12 atoms, 540 k-points): 31 s on 4 vCPUs (Intel Xeon).", "r²SCAN single point (12 atoms, 540 k-points): 70 s on 4 vCPUs (Intel Xeon).", "Together these used 11 vCPU-minutes."]}}